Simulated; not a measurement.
{"formula": "BaYAuSeS2", "space_group": "Cmcm", "property": "electric field gradients and quadrupole couplings", "method": {"name": "r²SCAN+rVV10", "program": "dft", "known_error": "These runs use's own PAW data, which differ from the ground state's."}, "notes": ["The gradients are for atoms at rest. Vzz is the tensor's principal value of largest size. A coupling is the size of eQVzz/h, for the isotope's tabulated quadrupole moment Q (Stone, IAEA, INDC(NDS)-0833, 2021).", "Spin–orbit coupling is left out, which can move the gradients at and beside Au. In our tests it moved some heavy elements' by next to nothing, and Bi's in Bi₂Se₃ by over half.", "The remaining notes are on the crystal's structure and ground state.", "The gap in r²SCAN+rVV10 is typically 20 to 30% too narrow, by our tests."], "caution": "Some of these results are doubtful; see the notes after them.", "values": {"sites": {"Ba": {"Vzz_1e21_V_per_m2": -2.8, "asymmetry": 0.74, "isotope": "137Ba", "quadrupole_coupling_size_MHz": 16.0, "highest_NQR_line_MHz": 8.69}, "Y": {"Vzz_1e21_V_per_m2": 3.29, "asymmetry": 0.01}, "Au": {"Vzz_1e21_V_per_m2": -14.1, "asymmetry": 0.95, "Vzz_axis": "along c", "isotope": "197Au", "quadrupole_coupling_size_MHz": 187, "highest_NQR_line_MHz": 107}, "Se": {"Vzz_1e21_V_per_m2": -12.7, "asymmetry": 0.13}, "S": {"Vzz_1e21_V_per_m2": 9.25, "asymmetry": 0.15, "isotope": "33S", "quadrupole_coupling_size_MHz": 15.5, "highest_NQR_line_MHz": 7.79}}}, "structure": {"cell": {"a": 4.108, "b": 13.908, "c": 10.513}, "sites": [["Ba", "4c", 0, 0.2426, 0.25], ["Y", "4a", 0, 0, 0], ["Au", "4c", 0, 0.5399, 0.25], ["Se", "4c", 0, 0.9173, 0.25], ["S", "8f", 0, 0.3676, 0.5504]], "relaxed_in": "r²SCAN+rVV10", "starting_structure": "a calculated one from the Open Quantum Materials Database"}, "ground_state": {"method": "r²SCAN+rVV10", "program": "dft", "energy_above_hull_meV_per_atom": 80, "magnetic_order": "none"}, "notes_on_the_results": {"notes": ["By Löwdin's projections in the DFT code, Au's d orbitals hold 9.69 electrons, and dxy + dx²−y² − (dxz + dyz)/2 − dz² is +0.04, with z along the axis of Vzz. These counts move charge from anions to cations, so they compare only between sites with like neighbours, and to about 0.03 electron. A positive imbalance makes Vzz more positive, but uneven p orbitals, which aren't counted, often outweigh it.", "The gradient at Au is less sure than the known error says. Those of linear gold(I) were 11 to 38% too small, and those of square-planar gold(III) up to 1.9 mm/s off, most of all where the measured one is near zero.", "Where the asymmetry is near 1, Vzz's sign and axis say little."]}, "run_times": {"this_property": ["r²SCAN+rVV10 single point with electric field gradients (12 atoms, 144 k-points): 37 s on 4 vCPUs (Intel Xeon).", "r²SCAN+rVV10 single point (12 atoms, 144 k-points): 34 s on 4 vCPUs (AMD EPYC).", "Together these used 4.7 vCPU-minutes."]}}